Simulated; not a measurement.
{"formula": "Ni15PdGe4", "space_group": "P4/mmm", "property": "magnetocrystalline anisotropy and orbital moments", "method": {"name": "r²SCAN with spin–orbit coupling, in the projected form, by second variation, summed by tetrahedra, without the spins' canting", "program": "dft", "known_error": "On 20 ferromagnetic metals in our tests, given their measured structures and orders, it had the measured easy direction for 16 and the anisotropy constant within a factor of two for 10, but another order can reverse its sign. r²SCAN has no unique form for spins that can tilt. On 60 random magnets with small cells, in the DFT code but with smearing, older PAW data and coarser k-meshes, the spin–orbit part in its multicollinear form, which we trust less, differed from the projected form's by a median of 21%, and had the other sign for 6."}, "notes": ["The anisotropy field is 2K/M, the magnetic hardness is √(K/μ₀M²), and the bound on the energy product is for a coercivity as large as that field.", "The anisotropy is for 0 K, and includes the dipolar energy. We haven't tested the orbital moments against measurements.", "An element's sites are numbered as they come in the structure.", "The remaining notes are on the crystal's structure and ground state.", "r²SCAN can give a metal moments that are too large, or that the real one lacks, and can choose the wrong order."], "caution": "The crystal's structure or ground state is in some doubt; see the notes after the results.", "values": {"anisotropy_constant_MJ_per_m3": 0.2, "anisotropy_energy_meV_per_magnetic_atom": 0.057, "easy_axis": "c", "direction_is_clear_of_the_k_point_error": true, "anisotropy_field_T": 2.3, "magnetic_hardness_parameter": 2.25, "bound_on_the_energy_product_kJ_per_m3": 10, "spin_magnetisation_T": 0.22, "orbital_moments_μB": {"spins along c": {"Ni1": 0.043, "Ni3": 0.015, "Ni4": 0.002, "Ni5": 0.039, "Ni6": 0.012, "Pd": 0.037}, "spins along a": {"Ni1": 0.045, "Ni3": 0.026, "Ni4": 0.007, "Ni5": 0.036, "Ni6": 0.009, "Pd": 0.038}}}, "structure": {"cell": {"a": 3.556, "c": 17.69}, "sites": [["Ni", "1a", 0, 0, 0], ["Ni", "2e", 0, 0.5, 0.5], ["Ni", "2g", 0, 0, 0.203], ["Ni", "2g", 0, 0, 0.4008], ["Ni", "4i", 0, 0.5, 0.104], ["Ni", "4i", 0, 0.5, 0.3012], ["Pd", "1c", 0.5, 0.5, 0], ["Ge", "2h", 0.5, 0.5, 0.2013], ["Ge", "2h", 0.5, 0.5, 0.4008]], "relaxed_in": "r²SCAN", "starting_structure": "a calculated one from the Alexandria database"}, "ground_state": {"method": "r²SCAN", "program": "dft", "energy_above_hull_meV_per_atom": 47, "magnetic_order": "ferromagnetic", "kind_of_order_is_decided_in_this_method": false}, "notes_on_the_results": {"notes": ["Spin–orbit coupling is added to the collinear state by second variation. In r²SCAN the spin moments within atomic spheres are Ni1 0.74, Ni3 0.38, Ni4 0.11, Ni5 0.55, Ni6 0.17, Pd 0.25 μB. The magnetic atoms are taken to be those of Ni1 and Ni5.", "The easy axis is c. Spins at right angles to it, along a, cost 0.057 meV per magnetic atom more, so K = 0.203 MJ/m³, to within about 0.047 from the k-points and how they are summed.", "In meV per magnetic atom, the energy along a less that along c is made of +0.0337 from spin–orbit coupling in second variation with smearing, +0.0262 from removing the smearing and −0.0032 from the dipolar fields between the atoms (without a sample's shape). Half the change in each element's spin–orbit energy is Ni +0.0625, Pd −0.0366, Ge +0.0026. That splits what two elements cause together equally between them, and would add up to the first part if second order were exact. The shares leave out what removing the smearing adds, so they are at best a rough guide to which element causes the anisotropy.", "Orbital moments are means over a site's atoms, projected on orthogonalised (Löwdin) atomic orbitals, in second variation, and positive where parallel to the atom's spin.", "The dipolar part is summed over the spin density of the run without spin–orbit coupling. It leaves out each atom's field on itself, taking an atom to be all the points that lie nearest to it.", "In its projected form, r²SCAN sees the spin density only along the direction that is being tested, so a tilt of the spins away from that direction has no exchange field. Symmetry lets the spins cant when they lie along some of these directions. The projected form leaves out the energy of that canting, which can exceed the whole anisotropy, and reverse its sign.", "The finest k-mesh has 2,904 points. The directions' energies are summed on it by tetrahedra, which have no smearing but converge more slowly with the k-mesh. The density, the spin and orbital moments and the elements' shares have a Gaussian smearing of 0.1 eV. The PAW data and the cutoff, of 528 eV, are the defaults of the DFT code.", "The remaining notes are on the crystal's structure and ground state.", "The magnetic order is undecided, since the lowest states are too close to rank with confidence."]}, "run_times": {"this_property": ["r²SCAN single point (20 atoms, 363 k-points, spin-polarised): 2.8 min on 8 vCPUs (Intel Xeon).", "NumPy and SciPy, dipolar sum over the spin density: 10 s on 8 vCPUs (Intel Xeon).", "r²SCAN single point with force-theorem magnetic anisotropy, continued from the converged state (20 atoms, 363 k-points, 2,904-point k-mesh for the non-self-consistent bands, spin-polarised): 12 min on 8 vCPUs (Intel Xeon).", "Together these used 2.0 vCPU-hours."]}}